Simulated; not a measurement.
{"formula": "Zr3RhPd2Zn3", "space_group": "P-62m", "property": "Bader charges", "method": {"name": "r²SCAN, with Bader's analysis of the density", "program": "our DFT code", "known_error": "In our tests on over 100 crystals, our DFT code's and VASP's mean charges of an element differed by 0.01 e in the median, and by about 0.3 e at most, in perchlorates, where our DFT code's match a calculation with all the electrons."}, "notes": ["A Bader charge is not an oxidation state: in a salt it's usually smaller, and in an alloy it also counts how the atoms share the space.", "Our own script averages the atoms' charges, and gives any maximum of the density on a bond between two like atoms of a non-metal or metalloid to those atoms.", "Electrons between the atoms, as in an electride, count as an atom's unless the density has a maximum there."], "values": {"mean_charges_e": {"Zr": 1.59, "Rh": -1.1, "Pd": -1.53, "Zn": -0.21}, "mean_basin_volumes_Å3": {"Zr": 14.3, "Rh": 20.1, "Pd": 21.8, "Zn": 15.4}}, "structure": {"cell": {"a": 7.301, "c": 3.31}, "sites": [["Zr", "3f", 0.3811, 0, 0], ["Rh", "1a", 0, 0, 0], ["Pd", "2d", "1/3", "2/3", 0.5], ["Zn", "3g", 0.7209, 0, 0.5]], "relaxed_in": "r²SCAN", "starting_structure": "a calculated one from the Open Quantum Materials Database"}, "ground_state": {"method": "r²SCAN", "program": "our DFT code", "energy_above_hull_meV_per_atom": 40, "magnetic_order": "none"}, "run_times": {"this_property": ["Our DFT code, r²SCAN single point with Bader charges (9 atoms, 735 k-points): 41 s on 4 vCPUs (AMD EPYC)."]}}